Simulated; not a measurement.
{"step": "AlH(CH3)2* + RuF5* → AlH(CH3)2F* + RuF4*", "face": "RuAl(100)", "about": "Part of a network of reactions for the thermal atomic layer deposition of RuAl on itself. The slab was cut from the crystal at rev-vdW-DF2's lattice (a = 2.993 Å), and is 8.8 Å thick, with its lowest 57% of atoms held and Al outermost. In rev-vdW-DF2 it had the lowest surface energy of 8 endings of 5 low-index faces that aren't polar, each in its smallest cell, at chemical potentials midway between those of the film's equilibria with its two neighbouring solids. In rev-vdW-DF2's tests of this slab with Cl, CO and an adatom, a finer k-mesh than the energies' moved an energy of adsorption by up to 0.02 eV (0.9%), a wider cell (where the site was the same) by 0.02 eV (0.9%), and more held layers by 0.02 eV (1.2%), where the percentages are of those energies' mean size.", "method": "Plane-wave PAW DFT in our DFT code. rev-vdW-DF2 made the structures and vibrations, from starts that learned potentials proposed, and r²SCAN+rVV10, optB88-vdW and RPBE are single points on those structures. optB88-vdW is close kin to rev-vdW-DF2, so their agreement shows little, and RPBE has no dispersion, so it binds large fragments too weakly. A star marks what is adsorbed. Each fragment is alone in its cell on a clean face, where a film that grows is crowded and rough. Energies are electronic, with no zero-point energy unless they say so. The slab is Al48Ru36, with its lowest 48 atoms held, in a cell of 1.07 nm² by 25 Å, with a dipole correction. Its k-mesh is 2×2 shifted for structures and 3×3 for energies, which are extrapolated from a Gaussian smearing of 0.2 eV. Each energy had a search for lower electronic states. rev-vdW-DF2's also tested for a magnet, and the other methods have spin only where it found one. Wavenumbers are with the slab held still, so by the reduced mass the stretch of a bond to one of its atoms is too low, by up to about half where that atom is much the lighter. Reactants and products are each at their lowest found, and apart, from runs that aren't among those timed here. For a metal complex that any cycle doses, a whole silane, H2, O2, O3 and N2O, that is only among the forms in which it lands from the gas. Atoms count as bonded within 1.22 times the sum of their covalent radii plus 0.1 Å, and hollows of different stacking aren't told apart.", "search": "The learned potential PET-MAD began 36 scans and 80 guesses with the bonds half made, and refined the lowest, which it also tried at 24 other places. Another learned potential climbed from 32 copies of the lowest tops. DFT tried 3 of the lowest paths, and a lower one may exist. Moves between sites and conformers are taken to be faster than the step. One calculator jumped between all these structures, which is the likely cause of any warning on its trajectory's energy.", "known_errors": ["Against 15 barriers of small molecules on Ru, Rh, Ir and NiAl, derived from measurements (three are those of functionals that match molecular beams, one of them RPBE), the mean absolute error was 0.41 eV (46% of the mean size) in rev-vdW-DF2, 0.50 (55%) in r²SCAN+rVV10, 0.35 (39%) in optB88-vdW and 0.16 (18%) in RPBE. On average rev-vdW-DF2 put the 7 from the gas 0.56 eV (77%) too low, the 5 splittings on the surface 0.29 eV (31%) too low and the 3 recombinations 0.28 eV (22%) too high. In rev-vdW-DF2, 29 differences between them of over 0.2 eV (0.87 on average) were 58% off, and 86% had the right sign. So rev-vdW-DF2 missed our pass mark (0.2 eV and 25%, with differences under 50% off and 85% right in sign). RPBE met it. Trends between faces are barely tested. No measured case had a halogen, a precursor or a large ligand, or was on Mo or a silicide.", "In all 26 whole reactions that were checked against tabulated enthalpies (of metal halides, carbonyls and RuO₄), all four methods put the way from the gaseous precursor to the film too far uphill, by a mean 1.6 to 1.9 eV a molecule (47% to 57% of the mean size). Their spread doesn't show this error, and how it's shared among the steps is unknown.", "A random 162 steps were searched again on PET-MAD alone, about three times as hard and from another seed. In rev-vdW-DF2 its top was over 0.1 eV lower (about 14% of a typical barrier) in 24, and that much higher in 11. Only 10 of the lower ones were converged saddles that lead to the products, and those were at most 0.5 eV lower.", "As a test of the program alone, VASP made r²SCAN+rVV10 single points on the same structures for 1099 steps of smaller fragments without spin. Its barriers differed from our DFT code's by a mean 0.004 eV (0.6% of their mean size), and by at most 0.03."], "outcome": "The top is a saddle that was converged on DFT's forces, with a negative curvature along its mode. DFT relaxations from its two sides gave the structures before and after it. Those could stop at 0.05 eV/Å, so either may be a shelf and no true minimum.", "reaction_energy_eV": {"rev-vdW-DF2": -2.11, "r²SCAN+rVV10": -2.22, "optB88-vdW": -2.13, "RPBE": -1.91, "range": "0.31 eV, 15% of their mean size (0.11 eV without RPBE)", "signs": "agree"}, "in_rev-vdW-DF2": {"apart": {"AlH(CH3)2*": "Al to 4 Al and 1 Ru; C to 1 Al; H to 1 Al", "RuF5*": "Ru to 4 Al and 1 Ru; F to 1 Al (×4)", "AlH(CH3)2F*": "Al to 4 Al and 1 Ru; C to 1 Al (×2); F to 1 Al; H to 1 Al", "RuF4*": "Ru to 4 Al and 1 Ru; F to 1 Al (×4)"}, "along_the_path": {"before": {"eV_against_the_top_on_the_structures_mesh": -0.59, "parting_Ru11–F12_Å": 2.11, "forming_Al1–F12_Å": 4.96, "bonded": "Al to 4 Al and 1 Ru; C to 1 Al; H to 1 Al; Ru to 4 Al and 1 Ru; F to 1 Al (×4)"}, "top": {"eV_against_the_top_on_the_structures_mesh": 0.0, "parting_Ru11–F12_Å": 2.76, "forming_Al1–F12_Å": 4.1, "bonded": "Al to 4 Al and 1 Ru; C to 1 Al; H to 1 Al; Ru to 4 Al and 1 Ru; F to 1 Al (×4)"}, "after": {"eV_against_the_top_on_the_structures_mesh": -2.55, "parting_Ru11–F12_Å": 4.85, "forming_Al1–F12_Å": 1.93, "bonded": "Al to 4 Al and 1 Ru; C to 1 Al (×2); H to 1 Al; Ru to 4 Al and 1 Ru; F to 1 Al (×5)"}}, "at_the_top": {"bonds_to_the_slab_Å": {"Al1–Al(s)": [2.58, 2.62, 2.88, 3.02], "Al1–Ru(s)": [2.71], "C2–Al(s)": [2.29], "H10–Al(s)": [1.74], "Ru11–Al(s)": [2.56, 2.69, 2.77, 2.92], "Ru11–Ru(s)": [3.13], "F12–Al(s)": [1.8], "F13–Al(s)": [1.79], "F15–Al(s)": [1.79], "F16–Al(s)": [1.77]}, "own_bonds_Å": {"Al1–C2": 2.07, "Al1–C6": 1.97, "Al1–H10": 1.74, "Ru11–F13": 2.12, "Ru11–F14": 1.92, "Ru11–F15": 2.14, "Ru11–F16": 2.14}, "bader_charge_e": -3.61, "bader_charges_e": {"Al1": 2.11, "C2": -0.92, "C6": -0.75, "Ru11": 0.57, "F12": -0.9, "F13": -0.81, "F14": -0.59, "F15": -0.82, "F16": -0.82}, "work_function_eV": {"clean": 3.36, "with_it": 5.16}, "d_band_centre_of_the_bonded_atoms_when_clean_eV": -1.24, "moment_of_the_cell_μB": 0.3, "largest_move_of_a_slab_atom_Å": 0.28, "wavenumbers_cm-1": "192i 61 62 69 100 108 114 125 134 146 147 156 163 167 182 188 193 238 269 283 339 348 428 451 455 458 482 519 564 603 620 637 658 689 1204 1226 1300 1353 1366 1383 1387 1399 2902 2909 2941 2966 2994 3009", "structure_Å": "Al1 0.00 0.00 1.71; C2 -0.66 1.82 2.45; H3 0.13 1.86 3.23; H4 -0.76 2.89 2.20; H5 -1.61 1.54 2.94; C6 -0.40 -1.47 2.97; H7 -0.07 -2.48 2.67; H8 -1.48 -1.57 3.16; H9 0.11 -1.25 3.92; H10 1.72 0.25 1.82; Ru11 -3.50 -4.90 1.88; F12 -3.49 -2.15 1.67; F13 -1.40 -4.63 1.93; F14 -3.55 -4.54 3.77; F15 -5.58 -5.37 1.95; F16 -3.20 -7.02 1.87; Ru(s) -0.22 -0.14 -0.98; Al(s) 0.18 -2.32 0.01; Al(s) -0.63 2.03 0.18; Al(s) 2.00 0.31 0.10; Al(s) -2.41 -0.68 0.03; Ru(s) -3.52 -5.12 -1.24; Al(s) -5.58 -5.51 0.16; Al(s) -3.92 -3.04 0.17; Al(s) -1.46 -4.71 0.15; Al(s) -3.13 -7.19 0.11"}}, "run_times": ["a search for a fragment's poses with the learned potential PET-MAD (94 atoms): 849 s on 16 vCPUs (AMD EPYC).", "a search for a step's saddles with the learned potential PET-MAD (100 atoms): 4,037 s on 16 vCPUs (AMD EPYC).", "rev-vdW-DF2 search for a saddle and its ends in our DFT code, with the learned potential PET-MAD choosing the steps, 3 runs (100 atoms): 551 to 10,831 s each on 16 vCPUs (AMD EPYC, Intel Xeon).", "rev-vdW-DF2 relaxation of a slab in our DFT code (84 atoms): 28 s on 16 vCPUs (AMD EPYC).", "rev-vdW-DF2 single point on a slab in our DFT code, with a search for lower electronic states, 3 runs (84 to 100 atoms): 19 to 1,096 s each on 16 vCPUs (AMD EPYC, Intel Xeon).", "r²SCAN+rVV10 single point on a slab in our DFT code, with a search for lower electronic states, 2 runs (84 to 100 atoms): 89 to 570 s each on 16 vCPUs (AMD EPYC).", "optB88-vdW single point on a slab in our DFT code, with a search for lower electronic states, 2 runs (84 to 100 atoms): 42 to 525 s each on 16 vCPUs (AMD EPYC, Intel Xeon).", "RPBE single point on a slab in our DFT code, with a search for lower electronic states, 2 runs (84 to 100 atoms): 21 to 354 s each on 16 vCPUs (AMD EPYC).", "searches for saddles and their ends with a learned potential, and not DFT (100 atoms): 13 s on one shared H100.", "rev-vdW-DF2 relaxation of a held top in our DFT code, with the learned potential PET-MAD choosing the steps (100 atoms): 244 s on 16 vCPUs (Intel Xeon).", "rev-vdW-DF2 force constants of an adsorbate by finite differences in our DFT code, 3 runs (100 atoms): 481 to 532 s each on 16 vCPUs (AMD EPYC, Intel Xeon)."]}